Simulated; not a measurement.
{"formula": "Zr2RuZn3", "space_group": "R-3m", "property": "orbital make-up of the electronic states", "method": {"name": "r²SCAN, with Löwdin's projections of the states", "program": "our DFT code", "known_error": "In our tests on 61 crystals, our DFT code and VASP agreed within 0.05 eV on a centre and 1 point on a share nine times in ten, but another choice of orbitals often changes a share by 10 to 60% of itself, and typically moves a centre by 0.1 eV, or by 0.3 for an early metal's d and 0.7 for a metal's p."}, "notes": ["Our DFT code projects the states on free atoms' orbitals, made orthogonal by Löwdin's method, and our own script averages over energy, so counts and shares are approximate.", "A shell's centre is the mean energy of the middle 80% of its filled states, over all its element's atoms, and its marks are the means around their 10% and 90% points. Its count includes its share of the bonds, so a formally empty shell has one too.", "In our tests against measurement (in arXiv:1505.05245 and arXiv:2007.11150), r²SCAN put the d states of Zn and Cd 1.6 to 3.2 eV too high.", "Energies are from the Fermi level, and states are counted down to −12 eV, or −17 for Zr 4d and Zn 3d. A shell may have gaps between its marks, so its centre is a mean and needn't be a level. Weight in a distant band can pull a mark far out, and the centre too.", "Densities of states are of both spins, and are converged to about 5%, except beside narrow peaks and in dips. Those at the Fermi level are averaged over about 0.1 eV, so beside a steep edge they take in its tail.", "The rest of the states lies in shells that aren't named, such as most elements' outer s, or in no orbital, as between the atoms. Most metals' empty p shells aren't projected on, so their neighbours' counts and shares take in part of that weight."], "caution": "The crystal's structure or ground state is in some doubt; see the notes after the results.", "values": {"filled_shells": {"Zr 4d": {"electrons_per_atom": 3.3, "centre_eV": -1.85, "lower_mark_eV": -5.2, "upper_mark_eV": -0.3}, "Ru 4d": {"electrons_per_atom": 7.6, "centre_eV": -2.4, "lower_mark_eV": -4.3, "upper_mark_eV": -1.1}, "Zn 3d": {"electrons_per_atom": 9.9, "centre_eV": -7.39, "lower_mark_eV": -7.9, "upper_mark_eV": -6.9}}, "states_at_the_fermi_level_per_eV_per_atom": 0.55, "mean_states_per_eV_per_atom_in_ranges_from_the_fermi_level": {"−1.5 to 0 eV": 0.64, "−0.3 to 0 eV": 0.66, "0 to 0.3 eV": 0.62, "0 to 1.5 eV": 0.7}, "shares_at_the_fermi_level_percent": {"Zr 4d": 58, "Ru 4d": 17, "Zn 3d": 2, "the rest": 23}, "states_at_the_fermi_level_per_eV_per_atom_of_its_element": {"Zr 4d": 0.97, "Ru 4d": 0.57, "Zn 3d": 0.017}}, "structure": {"cell": {"a": 5.124, "c": 12.921}, "sites": [["Zr", "6c", 0, 0, 0.3734], ["Ru", "3a", 0, 0, 0], ["Zn", "9d", 0.5, 0, 0.5]], "relaxed_in": "r²SCAN", "starting_structure": "a calculated one from the Alexandria database"}, "ground_state": {"method": "r²SCAN", "program": "our DFT code", "energy_above_hull_meV_per_atom": 85, "magnetic_order": "ferrimagnetic"}, "notes_on_the_results": {"notes": ["Within 1.5 eV of the Fermi level the density of states, per eV and atom and averaged over about 0.1 eV, is highest (0.99) at +0.60 eV. Within 1.5 eV of the Fermi level it is lowest (0.33) at the upper end of that range.", "The remaining notes are on the crystal's structure and ground state.", "DFT often gives a metal weak moments that the real one lacks, so this one's may not be real."]}, "run_times": {"this_property": ["Our DFT code, r²SCAN single point with density of states (6 atoms, 9×9×9 k-mesh, 16×16×16 k-mesh for the density of states, spin-polarised): 20 s on 16 vCPUs (AMD EPYC)."]}}